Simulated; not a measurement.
{"material": "amorphous SiO₂/largely crystalline HfO₂ with an oxide layer of 50% Ba and 50% Bi", "family": "dipole layers between amorphous silica and largely crystalline hafnia", "design": {"dopant": "Ba", "codopant": "Bi", "share": 50}, "added_cations_1e14_per_cm2": {"Ba": 3.63, "Bi": 3.63}, "method": "Learned potentials made this structure. NEP89 quenched the two films, and PET-MAD relaxed them, and then, with every mass set to 25 u, melted the middle of the stack at 5000 K, held it at 3200 K for 4.5 ps, cooled it to 1400 K in 9 ps and then to 100 K, and relaxed it. r²SCAN at 500 eV (PAW, Γ point, dipole correction) then relaxed it for up to 12 steps, towards 0.12 eV/Å. Atoms tagged 0 stayed where the potentials put them, and those tagged 2 moved as one body. The undoped stacks' and crystalline oxides' values were calculated beforehand in the DFT code, with the same PAW files. A threshold shift is the vacuum step of a blank, which is the same stack with a layer of HfO₂, less this stack's.", "check_against_measurements": "This method missed its check: for six elements, differences between mean shifts were 0.32 V off, where 0.25 was allowed and predicting no change gives 0.44. That supports a large change's direction, and not its size. The other quantities are unchecked. No measured shift was compared for Ba. No measured shift was compared for Bi.", "limits": "There is no silicon channel, gate metal or fixed charge, and the layer was put at the interface by hand. The potentials have no explicit long-range electrostatics. PET-MAD's energies favour large dipoles more than r²SCAN's do, so it probably exaggerates differences between layers. The slab's free faces can set its gap. The melt's height is fixed by an assumed volume for each oxide, which the added thickness mostly repeats.", "note": "This is one small glass. Its step scatters from glass to glass by 0.6 to 1.2 V, depending on the layer, so only the mean of many is a prediction. A state's shares are as the DFT code divides it among the atoms, and another division would give other shares.", "zero_of_the_shifts": "The blank only adds HfO₂ to HfO₂, which should shift nothing, yet its vacuum step lies 0.26 ± 0.05 V from that of the stack with no layer, for an unknown cause. So the zero of these shifts is unsure by about that much, and those from the blank were mostly more negative than the measured ones.", "threshold_shift_of_all_cells_V": {"mean": -1.156, "standard_error": 0.077, "cells": 127, "mean_from_the_stack_with_no_layer": -0.893}, "r2SCAN": {"vacuum_step_hafnia_less_silica_eV": -0.708, "slab_gap_eV": 3.483, "highest_filled_state_shares": {"O": 0.82, "Si": 0.0, "Hf": 0.04, "Ba": 0.01, "Bi": 0.13}, "lowest_empty_state_shares": {"O": 0.44, "Si": 0.0, "Hf": 0.09, "Ba": 0.17, "Bi": 0.29}, "threshold_shift_V": -1.147, "largest_force_left_eV_per_angstrom": 0.09, "dopants": {"Ba": {"effective_coordination_number": 5.13, "oxygen_bond_angstrom": 2.691, "share_of_its_oxygens_on_Si": 0.45, "share_of_its_oxygens_on_Hf": 0.5}, "Bi": {"effective_coordination_number": 4.05, "oxygen_bond_angstrom": 2.2, "share_of_its_oxygens_on_Si": 0.2, "share_of_its_oxygens_on_Hf": 0.73}}, "Si_O_Si_bridges": 45, "oxygens_on_one_Si": 7, "O_O_bonds": 0}, "structure_from_the_learned_potentials": {"cell_angstrom": [10.5, 10.5, 30.0], "elements": "O O O O O O O O O O Si O O Si O Si O Si Si Si O O Si O Si Si O O O O O O O O O Si Si Si Si O O O O Si Si Si Si O O O O O O Si O Si Si Si O Si Si O O O Si O O O O O O O Hf O O Hf O O O Hf Hf O Hf O Hf Hf Hf Hf O Hf O O Hf O O O Hf Hf Hf O O O O O O O O O O O O Hf Hf O Hf Hf O O O Hf O O Hf O O O O O Hf O O O O O O Hf O O Hf O O O O Hf Ba Ba Ba O Bi Bi Ba O O O Bi O O O O Bi O O", "tags": "000000101001100110010111001110000001011111110011010100101011101010111111111211222211112211212122112222211112221211221211111121212122122122112222111111111111111111", "positions_angstrom": [[5.554, 1.892, 6.37], [6.562, 4.452, 5.862], [10.26, 9.547, 7.808], [0.335, 1.472, 8.927], [4.855, 10.169, 7.735], [3.696, 0.195, 5.394], [9.833, 4.097, 11.921], [0.95, 10.071, 5.481], [0.269, 8.758, 12.599], [6.982, 8.707, 7.836], [5.445, 3.518, 6.665], [2.819, 8.341, 13.489], [4.637, 0.787, 11.723], [2.313, 3.588, 6.298], [0.058, 5.784, 8.073], [4.206, 6.411, 9.801], [0.37, 8.045, 15.062], [0.138, 5.9, 6.459], [1.889, 1.726, 8.53], [4.065, 7.774, 12.703], [4.656, 7.613, 8.64], [2.592, 6.33, 9.092], [10.004, 7.899, 13.737], [8.018, 4.178, 10.057], [2.177, 0.62, 5.854], [10.296, 10.442, 9.136], [4.075, 4.933, 15.722], [2.065, 0.359, 12.142], [8.007, 2.161, 11.542], [8.821, 9.131, 5.777], [3.919, 3.954, 6.207], [5.776, 3.847, 8.255], [0.394, 7.495, 6.109], [2.238, 0.575, 7.463], [6.264, 9.827, 5.594], [5.708, 10.058, 11.613], [7.304, 8.705, 6.222], [3.134, 1.318, 11.364], [1.129, 5.678, 9.348], [8.44, 8.228, 14.003], [8.816, 0.147, 9.841], [5.923, 5.821, 9.865], [4.017, 7.407, 11.148], [2.58, 4.253, 11.276], [7.601, 5.665, 6.305], [6.919, 4.729, 9.059], [8.505, 0.672, 11.356], [5.286, 8.927, 12.713], [7.612, 5.646, 7.927], [3.885, 4.949, 10.721], [9.173, 5.46, 5.858], [9.911, 0.577, 12.169], [2.057, 3.175, 7.846], [10.387, 9.056, 6.265], [0.728, 9.72, 10.246], [5.102, 0.3, 6.251], [4.844, 6.283, 15.193], [5.566, 8.991, 8.601], [1.46, 4.188, 10.07], [0.661, 10.09, 11.822], [8.263, 3.741, 11.632], [7.103, 7.134, 5.768], [4.716, 6.521, 13.549], [1.957, 2.213, 5.432], [0.217, 5.45, 12.018], [1.336, 4.87, 5.948], [5.8, 9.498, 10.12], [9.978, 6.366, 13.147], [2.969, 2.813, 12.004], [0.254, 6.306, 10.621], [2.877, 1.469, 9.792], [7.256, 10.346, 12.01], [6.611, 0.316, 20.477], [4.86, 1.661, 20.8], [6.518, 9.398, 18.912], [1.374, 7.215, 23.073], [3.189, 9.29, 19.037], [8.367, 6.938, 20.905], [8.374, 5.849, 24.549], [10.124, 4.55, 24.178], [4.877, 1.966, 23.076], [4.877, 5.846, 24.545], [10.108, 5.542, 20.457], [8.409, 4.388, 20.66], [1.313, 2.925, 19.375], [8.32, 8.246, 19.202], [6.622, 9.799, 24.175], [6.627, 4.553, 24.176], [8.536, 2.815, 16.971], [4.912, 8.236, 19.414], [6.623, 8.326, 22.783], [7.974, 0.33, 15.38], [1.374, 1.964, 23.078], [1.44, 6.934, 20.82], [1.373, 8.655, 24.598], [8.372, 0.597, 24.553], [2.246, 8.703, 15.417], [10.099, 0.299, 20.518], [10.122, 9.8, 24.176], [3.125, 3.076, 22.792], [10.125, 3.076, 22.79], [8.371, 8.656, 24.595], [4.878, 3.406, 24.603], [10.127, 9.418, 18.933], [10.201, 1.608, 18.936], [6.635, 6.905, 18.956], [4.864, 4.423, 20.427], [4.871, 0.597, 24.548], [10.124, 8.326, 22.786], [3.124, 8.327, 22.786], [10.034, 6.88, 18.934], [8.374, 7.214, 23.071], [3.145, 5.47, 20.477], [2.821, 1.599, 18.884], [4.873, 7.214, 23.072], [3.126, 4.55, 24.178], [1.338, 1.706, 20.996], [1.375, 5.845, 24.546], [4.891, 9.65, 20.843], [6.669, 5.49, 20.405], [8.347, 9.668, 20.68], [6.828, 1.588, 18.936], [1.318, 8.278, 19.245], [3.383, 6.724, 18.823], [8.375, 3.407, 24.603], [8.432, 1.7, 20.918], [10.122, 5.797, 22.591], [1.36, 9.715, 20.723], [8.374, 1.964, 23.078], [2.094, 0.1, 15.549], [1.374, 3.404, 24.606], [3.117, 0.548, 22.592], [3.912, 7.458, 15.928], [3.124, 5.799, 22.592], [10.12, 0.548, 22.593], [3.128, 0.321, 20.452], [4.874, 8.654, 24.599], [6.622, 0.548, 22.592], [8.428, 2.908, 19.128], [4.841, 6.918, 20.95], [1.371, 0.596, 24.55], [6.626, 5.798, 22.588], [6.627, 3.077, 22.789], [3.123, 9.802, 24.176], [3.364, 2.282, 15.029], [8.429, 5.623, 16.861], [7.101, 6.769, 12.085], [1.393, 4.392, 20.792], [2.505, 5.853, 17.096], [7.263, 2.307, 15.38], [10.143, 0.16, 16.688], [2.731, 4.259, 18.604], [1.745, 5.055, 12.466], [8.39, 8.345, 17.066], [5.003, 2.834, 18.765], [6.399, 6.423, 15.531], [10.184, 4.167, 18.838], [5.421, 2.016, 16.263], [1.621, 8.075, 17.251], [7.071, 8.903, 15.58], [6.88, 4.25, 18.699], [7.33, 4.455, 12.673]]}, "structure_after_r2SCAN": {"cell_angstrom": [10.5, 10.5, 30.0], "elements": "O O O O O O O O O O Si O O Si O Si O Si Si Si O O Si O Si Si O O O O O O O O O Si Si Si Si O O O O Si Si Si Si O O O O O O Si O Si Si Si O Si Si O O O Si O O O O O O O Hf O O Hf O O O Hf Hf O Hf O Hf Hf Hf Hf O Hf O O Hf O O O Hf Hf Hf O O O O O O O O O O O O Hf Hf O Hf Hf O O O Hf O O Hf O O O O O Hf O O O O O O Hf O O Hf O O O O Hf Ba Ba Ba O Bi Bi Ba O O O Bi O O O O Bi O O", "tags": "000000101001100110010111001110000001011111110011010100101011101010111111111211222211112211212122112222211112221211221211111121212122122122112222111111111111111111", "positions_angstrom": [[5.554, 1.892, 6.37], [6.562, 4.452, 5.862], [10.26, 9.547, 7.808], [0.335, 1.472, 8.927], [4.855, 10.169, 7.735], [3.696, 0.195, 5.394], [9.845, 4.204, 11.954], [0.95, 10.071, 5.481], [0.457, 8.672, 12.468], [6.982, 8.707, 7.836], [5.445, 3.518, 6.665], [2.943, 8.224, 13.444], [4.718, 0.825, 11.695], [2.313, 3.588, 6.298], [0.058, 5.784, 8.073], [4.237, 6.394, 9.79], [0.674, 8.324, 15.031], [0.138, 5.9, 6.459], [1.889, 1.726, 8.53], [4.208, 7.724, 12.659], [4.656, 7.613, 8.64], [2.601, 6.325, 9.086], [10.266, 7.992, 13.762], [8.031, 4.14, 10.029], [2.177, 0.62, 5.854], [10.296, 10.442, 9.136], [4.547, 5.052, 15.725], [2.169, 0.32, 12.088], [8.172, 2.175, 11.588], [8.821, 9.131, 5.777], [3.919, 3.954, 6.207], [5.776, 3.847, 8.255], [0.394, 7.495, 6.109], [2.238, 0.575, 7.463], [6.264, 9.827, 5.594], [5.775, 10.078, 11.591], [7.304, 8.705, 6.222], [3.201, 1.323, 11.333], [1.134, 5.691, 9.354], [8.71, 8.366, 13.986], [8.836, 0.119, 9.863], [5.957, 5.831, 9.868], [4.062, 7.384, 11.118], [2.612, 4.242, 11.241], [7.601, 5.665, 6.305], [6.919, 4.729, 9.059], [8.591, 0.666, 11.383], [5.367, 8.933, 12.667], [7.612, 5.646, 7.927], [3.917, 4.914, 10.661], [9.173, 5.46, 5.858], [10.014, 0.502, 12.148], [2.057, 3.175, 7.846], [10.387, 9.056, 6.265], [0.803, 9.724, 10.171], [5.102, 0.3, 6.251], [5.25, 6.399, 15.103], [5.566, 8.991, 8.601], [1.456, 4.195, 10.068], [0.779, 10.048, 11.753], [8.302, 3.771, 11.613], [7.103, 7.134, 5.768], [4.967, 6.509, 13.463], [1.957, 2.213, 5.432], [0.304, 5.503, 12.066], [1.336, 4.87, 5.948], [5.848, 9.522, 10.099], [10.204, 6.4, 13.297], [3.007, 2.808, 11.974], [0.292, 6.335, 10.648], [2.91, 1.482, 9.766], [7.311, 10.379, 12.02], [7.165, 0.434, 20.389], [5.424, 1.775, 20.703], [7.064, 9.52, 18.826], [1.939, 7.324, 22.988], [3.739, 9.403, 18.96], [8.919, 7.048, 20.822], [8.939, 5.958, 24.464], [10.689, 4.659, 24.093], [5.441, 2.075, 22.992], [5.441, 5.955, 24.461], [10.668, 5.652, 20.379], [8.965, 4.504, 20.579], [1.866, 3.034, 19.31], [8.878, 8.36, 19.142], [7.187, 9.908, 24.09], [7.192, 4.662, 24.091], [9.111, 2.948, 16.888], [5.458, 8.354, 19.334], [7.188, 8.435, 22.699], [8.498, 0.436, 15.354], [1.938, 2.073, 22.993], [2.001, 7.039, 20.739], [1.938, 8.764, 24.514], [8.937, 0.706, 24.468], [2.64, 8.805, 15.355], [10.65, 0.414, 20.442], [10.687, 9.909, 24.092], [3.69, 3.184, 22.707], [10.689, 3.185, 22.705], [8.936, 8.764, 24.511], [5.442, 3.515, 24.518], [10.667, 9.536, 18.866], [10.76, 1.725, 18.856], [7.186, 7.012, 18.869], [5.419, 4.532, 20.326], [5.436, 0.706, 24.463], [10.689, 8.435, 22.701], [3.689, 8.436, 22.701], [10.585, 6.998, 18.866], [8.938, 7.323, 22.986], [3.696, 5.58, 20.4], [3.368, 1.711, 18.799], [5.438, 7.323, 22.987], [3.69, 4.659, 24.094], [1.898, 1.811, 20.915], [1.94, 5.954, 24.462], [5.451, 9.76, 20.761], [7.219, 5.608, 20.329], [8.893, 9.783, 20.608], [7.387, 1.717, 18.844], [1.865, 8.394, 19.186], [3.899, 6.843, 18.726], [8.94, 3.516, 24.518], [8.996, 1.818, 20.827], [10.686, 5.906, 22.506], [1.915, 9.827, 20.644], [8.939, 2.072, 22.993], [2.643, 0.21, 15.429], [1.938, 3.513, 24.521], [3.681, 0.657, 22.507], [4.346, 7.6, 15.807], [3.689, 5.908, 22.507], [10.685, 0.657, 22.508], [3.685, 0.434, 20.368], [5.438, 8.763, 24.514], [7.186, 0.657, 22.507], [9.0, 3.032, 19.046], [5.395, 7.024, 20.858], [1.936, 0.704, 24.466], [7.191, 5.907, 22.504], [7.192, 3.186, 22.704], [3.687, 9.91, 24.092], [3.945, 2.373, 14.91], [8.849, 5.772, 16.767], [7.329, 6.849, 12.124], [1.958, 4.492, 20.736], [2.965, 5.944, 17.036], [7.872, 2.429, 15.273], [10.677, 0.288, 16.638], [3.258, 4.384, 18.526], [1.828, 5.048, 12.453], [8.879, 8.457, 17.004], [5.575, 2.962, 18.659], [6.818, 6.585, 15.333], [10.752, 4.29, 18.763], [6.02, 2.156, 16.102], [2.095, 8.194, 17.183], [7.479, 9.09, 15.634], [7.44, 4.37, 18.612], [7.322, 4.47, 12.623]]}, "run_times": ["melt and quench of 2 cells with the learned potential PET-MAD, 64 runs (162 atoms): 2,281 to 5,493 s each on 4 vCPUs (AMD EPYC, Intel Xeon).", "r²SCAN relaxation, 128 runs (162 atoms): 98 to 1,058 s each on 16 vCPUs (AMD EPYC, Intel Xeon).", "HSE06 single point, 4 runs (162 atoms): 398 to 1,083 s each on 16 vCPUs (AMD EPYC, Intel Xeon)."]}